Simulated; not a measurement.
{"formula": "Ag2Ga2Se3S", "space_group": "C2", "property": "surface energy and band edges", "of": {"face": "(0 0 1)", "terminations": ["Se, with Ga at 0.55 Å beneath it as cut", "Ag, with Se at 0.89 Å beneath it as cut"]}, "method": {"name": "r²SCAN on a slab, with HSE06 for the band edges that are marked so", "program": "dft", "known_error": "In our tests on ten faces, ionisation energies were on average 0.4 eV off in HSE06 and 0.8 in r²SCAN, and up to 1.1 and 1.7 too low (MgO), and seven faces' affinities 0.3 and 0.4 eV off on average, and up to 0.9 and 1.2; the surface energy is untested."}, "notes": ["The cut breaks 5.4 Ag–Se (2.63 to 2.71 Å), 2.7 Ag–S (2.52 Å) and 2.7 Ga–Se (2.42 Å) bonds per nm², for the two new faces together.", "The slab's two sides differ, so its energy and stress are their means, and any pair of numbers is in the order of the terminations.", "The slab is bare and stoichiometric. A learned potential (PET-OMat) chose its cut and starting positions, from which r²SCAN relaxed it, with its middle held. A reconstruction may have been missed.", "The remaining notes are on the crystal's structure and ground state.", "r²SCAN puts Cu's and Ag's filled d levels too high, so such a compound's gap is typically 0.6 to 1.1 eV too narrow, and can close."], "caution": "Some of these results are doubtful; see the notes after them.", "structure": {"cell": {"a": 12.29, "b": 6.011, "c": 5.883, "beta": 118.43}, "sites": [["Ag", "4c", 0.1139, 0, 0.8276], ["Ga", "4c", 0.1246, 0.4961, 0.3764], ["Se", "2a", 0, 0.7206, 0], ["Se", "4c", 0.2429, 0.2359, 0.2699], ["S", "2b", 0, 0.3002, 0.5]], "relaxed_in": "r²SCAN", "starting_structure": "a calculated one from the Materials Project", "slab": {"atoms": 32, "thickness_A": 20.7, "surface_cell": {"a": 6.01, "b": 6.84, "gamma": 116.1}}}, "values": {"mean_surface_energy_J_per_m2": 0.39, "ionisation_energy_eV": [5.82, 5.56], "electron_affinity_eV": [4.75, 4.49], "ionisation_energy_hse06_eV": [6.21, 5.92], "electron_affinity_hse06_eV": [4.56, 4.27], "mean_tensile_surface_stress_averaged_over_directions_N_per_m": 0.1, "outer_atoms_move_out_from_slab_middle_A": [{"Se": -0.05}, {"Ag": -1.05}]}, "ground_state": {"method": "r²SCAN", "program": "dft", "energy_above_hull_meV_per_atom": 2, "magnetic_order": "none"}, "notes_on_the_results": {"notes": ["Relaxing moves Ag atoms by up to 1.2 Å, so the values are of a face that has rearranged, and may no longer end as it was cut."]}, "run_times": {"this_property": ["The learned potential PET-OMat, first guess at the structure, which DFT may not use (8 atoms): 14 s on 4 vCPUs (AMD EPYC).", "The learned potential PET-OMat, screening and relaxations of candidate slabs, 3 runs (at most 128 atoms): from 44 s (1 face) to 6.5 min (15 faces) on 16 vCPUs (AMD EPYC), summing to 8.1 min.", "r²SCAN single point, 12 runs (12 k-points, cell with vacuum): from 18 s (24 atoms) to 29 s (32 atoms) on 16 vCPUs (AMD EPYC), summing to 4.5 min.", "r²SCAN single point, 7 runs: from 13 s (8 atoms, 60 k-points) to 38 s (24 atoms, 6 k-points, cell with vacuum) on 4 vCPUs (AMD EPYC), summing to 2.7 min.", "r²SCAN relaxation in a fixed cell, 8 runs (9 k-points, cell with vacuum): from 26 s (32 atoms, 6 steps) to 49 s (32 atoms, 5 steps) on 16 vCPUs (AMD EPYC), summing to 4.5 min.", "r²SCAN single point with band energies, 4 runs (32 atoms, 12 k-points, cell with vacuum): from 57 s to 77 s (both of those: bands at 29 k-points) on 16 vCPUs (AMD EPYC), summing to 4.1 min.", "r²SCAN single point with band energies, 2 runs (8 atoms, bands at 1 k-point): 10 s (42 k-points) and 11 s (75 k-points) on 4 vCPUs (AMD EPYC).", "HSE06 single point with band energies (8 atoms, 75 k-points, bands at 1 k-point): 34 s on 16 vCPUs (AMD EPYC).", "HSE06 single point, 4 runs (24 atoms, cell with vacuum): from 5.2 min (4 k-points) to 7.1 min (6 k-points) on 16 vCPUs (AMD EPYC), summing to 25 min.", "Together these used 13 vCPU-hours.", "These runs were for 4 cuts of its faces together."]}}